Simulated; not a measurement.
{"formula": "Ti3Al2Sn", "space_group": "Cmmm", "property": "magnetic ground state among collinear orders", "method": {"name": "r²SCAN", "program": "dft", "known_error": "On metals with no moment on V to Ni or in an f shell in our tests, it told rightly whether a magnet has a net moment or is an antiferromagnet in 4 of 7, gave moments to 7 of 18 that have no magnetic order, and made weak magnets' moments several times too large. Its competing phases and elements may have used any of our builds. Put on one zero, their energies agreed within 0.13 meV per atom in nine of ten, but about one magnetic run in fifty ended in another state."}, "notes": ["The moments are spins alone, and a site's is that within a sphere whose radius is about 0.4 of its atom's shortest bond.", "A label such as Ti1 counts that element's sites, in the structure's order.", "The values with spin–orbit coupling rest on a further run, with no atom moved and the spins started along c. All the others leave it out."], "caution": "Some of these results are doubtful; see the notes after them.", "structure": {"cell": {"a": 4.052, "b": 12.19, "c": 4.137}, "sites": [["Ti", "2a", 0, 0, 0], ["Ti", "4i", 0, 0.3304, 0], ["Al", "4j", 0, 0.1732, 0.5], ["Sn", "2c", 0.5, 0, 0.5]], "relaxed_in": "r²SCAN", "starting_structure": "a calculated one from the Alexandria database"}, "values": {"magnetic_order": "antiferromagnetic", "kind_of_order_is_decided_in_this_method": false, "net_moment_μB_per_formula_unit": 0.0, "site_moments_μB": {"Ti1": [0.46, -0.46], "Ti2": [0.42, -0.42]}, "with_spin_orbit": {"sizes_of_spin_moments_μB": {"Ti": 0.47}}, "without_it_on_the_same_k_points": {"sizes_of_spin_moments_μB": {"Ti": 0.47}}, "list_of_orders": [{"order": "the ground state's order (spins opposed in all of the Ti2–Ti2 pairs at 2.81 Å and all of the Ti1–Ti2 pairs at 2.89 Å)", "energy_meV_per_magnetic_atom": -6.1}, {"order": "spins opposed in none of the Ti2–Ti2 pairs at 2.81 Å and all of the Ti1–Ti2 pairs at 2.89 Å", "energy_meV_per_magnetic_atom": -4.4}, {"order": "parallel spins (0.1 μB on Ti)", "energy_meV_per_magnetic_atom": -0.5}, {"order": "no moments", "energy_meV_per_magnetic_atom": 0}]}, "ground_state": {"method": "r²SCAN", "program": "dft", "energy_above_hull_meV_per_atom": 38}, "notes_on_the_results": {"notes": ["By their coarse meshes of k-points, the list's energies can be several meV off.", "The magnetic order is undecided, since the lowest states are too close to rank with confidence. The values are for one of them. Spins are opposed in all of the Ti2–Ti2 pairs at 2.82 Å and in all of the Ti1–Ti2 pairs at 2.89 Å. Only some starts reach its moments, and DFT often gives such a metal moments that the real one lacks, so this one's may not be real.", "This is the lowest state found from 15 collinear starts. The list's distances and energies, per Ti, are from rougher runs with fewer k-points, on the structure relaxed from parallel spins. With the two compared states relaxed and with the full k-points, this state lies 3.7 meV per Ti below the state without moments."]}}